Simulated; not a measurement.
{"formula": "Ag3Mo3O9(AsO4)", "space_group": "P-1", "property": "electric field gradients and quadrupole couplings", "method": {"name": "r²SCAN", "program": "dft", "known_error": "In our tests on 74 crystals, 83 quadrupole couplings of various elements lay typically 10% from the measured ones, and within 25% four times in five, though small ones can be far off."}, "notes": ["The gradients are for atoms at rest. Vzz is the tensor's principal value of largest size. A coupling is the size of eQVzz/h, for the isotope's tabulated quadrupole moment Q (Stone, IAEA, INDC(NDS)-0833, 2021). A site's number counts its element's sites in the structure's order.", "The remaining notes are on the crystal's structure and ground state.", "r²SCAN puts Cu's and Ag's filled d levels too high, so such a compound's gap is typically 0.8 to 1.5 eV too narrow, and can close."], "caution": "Some of these results are doubtful; see the notes after them.", "values": {"sites": {"Ag1": {"Vzz_1e21_V_per_m2": -10.2, "asymmetry": 0.53}, "Ag2": {"Vzz_1e21_V_per_m2": -4.31, "asymmetry": 0.99}, "Ag3": {"Vzz_1e21_V_per_m2": 6.21, "asymmetry": 0.78}, "Mo1": {"Vzz_1e21_V_per_m2": 6.8, "asymmetry": 0.6, "isotope": "95Mo", "quadrupole_coupling_size_MHz": 3.62, "highest_NQR_line_MHz": 1.02}, "Mo2": {"Vzz_1e21_V_per_m2": 10.0, "asymmetry": 0.78, "isotope": "95Mo", "quadrupole_coupling_size_MHz": 5.32, "highest_NQR_line_MHz": 1.46}, "Mo3": {"Vzz_1e21_V_per_m2": -9.89, "asymmetry": 0.5, "isotope": "95Mo", "quadrupole_coupling_size_MHz": 5.26, "highest_NQR_line_MHz": 1.51}, "As": {"Vzz_1e21_V_per_m2": -5.59, "asymmetry": 0.61, "Vzz_axis": "at 29° to its shortest bond (to O)", "isotope": "75As", "quadrupole_coupling_size_MHz": 42.0, "highest_NQR_line_MHz": 22.3}, "O1": {"Vzz_1e21_V_per_m2": 12.7, "asymmetry": 0.55, "isotope": "17O", "quadrupole_coupling_size_MHz": 7.83, "highest_NQR_line_MHz": 2.23}, "O2": {"Vzz_1e21_V_per_m2": 12.2, "asymmetry": 0.43, "isotope": "17O", "quadrupole_coupling_size_MHz": 7.57, "highest_NQR_line_MHz": 2.2}, "O3": {"Vzz_1e21_V_per_m2": 13.2, "asymmetry": 0.54, "isotope": "17O", "quadrupole_coupling_size_MHz": 8.19, "highest_NQR_line_MHz": 2.34}, "O4": {"Vzz_1e21_V_per_m2": 3.17, "asymmetry": 0.94, "isotope": "17O", "quadrupole_coupling_size_MHz": 1.96, "highest_NQR_line_MHz": 0.524}, "O5": {"Vzz_1e21_V_per_m2": 4.44, "asymmetry": 0.32, "isotope": "17O", "quadrupole_coupling_size_MHz": 2.75, "highest_NQR_line_MHz": 0.808}, "O6": {"Vzz_1e21_V_per_m2": 3.62, "asymmetry": 0.41, "isotope": "17O", "quadrupole_coupling_size_MHz": 2.24, "highest_NQR_line_MHz": 0.651}, "O7": {"Vzz_1e21_V_per_m2": 3.39, "asymmetry": 0.54, "isotope": "17O", "quadrupole_coupling_size_MHz": 2.1, "highest_NQR_line_MHz": 0.598}, "O8": {"Vzz_1e21_V_per_m2": 12.3, "asymmetry": 0.51, "isotope": "17O", "quadrupole_coupling_size_MHz": 7.62, "highest_NQR_line_MHz": 2.18}, "O9": {"Vzz_1e21_V_per_m2": 5.53, "asymmetry": 0.26, "isotope": "17O", "quadrupole_coupling_size_MHz": 3.42, "highest_NQR_line_MHz": 1.01}, "O10": {"Vzz_1e21_V_per_m2": -3.04, "asymmetry": 0.9, "isotope": "17O", "quadrupole_coupling_size_MHz": 1.88, "highest_NQR_line_MHz": 0.506}, "O11": {"Vzz_1e21_V_per_m2": 6.2, "asymmetry": 0.33, "isotope": "17O", "quadrupole_coupling_size_MHz": 3.84, "highest_NQR_line_MHz": 1.13}, "O12": {"Vzz_1e21_V_per_m2": -1.51, "asymmetry": 0.81, "isotope": "17O", "quadrupole_coupling_size_MHz": 0.937, "highest_NQR_line_MHz": 0.256}, "O13": {"Vzz_1e21_V_per_m2": -2.47, "asymmetry": 0.7, "isotope": "17O", "quadrupole_coupling_size_MHz": 1.53, "highest_NQR_line_MHz": 0.425}}}, "structure": {"cell": {"a": 8.052, "b": 8.166, "c": 9.668, "alpha": 113.57, "beta": 98.67, "gamma": 105.25}, "sites": [["Ag", "2i", 0.0814, 0.3447, 0.0586], ["Ag", "2i", 0.2598, 0.536, 0.5529], ["Ag", "2i", 0.3859, 0.6469, 0.9222], ["Mo", "2i", 0.1164, 0.9492, 0.7386], ["Mo", "2i", 0.3037, 0.0839, 0.2509], ["Mo", "2i", 0.4824, 0.2133, 0.6412], ["As", "2i", 0.0612, 0.7229, 0.3383], ["O", "2i", 0.0232, 0.2653, 0.5106], ["O", "2i", 0.0715, 0.4635, 0.8342], ["O", "2i", 0.0885, 0.9274, 0.3216], ["O", "2i", 0.1109, 0.1782, 0.2399], ["O", "2i", 0.2064, 0.1487, 0.9226], ["O", "2i", 0.2241, 0.7999, 0.7535], ["O", "2i", 0.2433, 0.8824, 0.0739], ["O", "2i", 0.2601, 0.6878, 0.3786], ["O", "2i", 0.2599, 0.0712, 0.6389], ["O", "2i", 0.4051, 0.3139, 0.5244], ["O", "2i", 0.4431, 0.0041, 0.3731], ["O", "2i", 0.4477, 0.6174, 0.1629], ["O", "2i", 0.4582, 0.2594, 0.2309]], "relaxed_in": "r²SCAN", "starting_structure": "a calculated one from the Materials Project"}, "ground_state": {"method": "r²SCAN", "program": "dft", "energy_above_hull_meV_per_atom": 0, "magnetic_order": "none"}, "notes_on_the_results": {"notes": ["By Löwdin's projections, As's p orbital along the axis of Vzz holds 0.67 electrons, and the two across it 0.67 each on average. These counts move charge from anions to cations, so they compare only between sites with like neighbours, and to about 0.03 electron. In our tests an imbalance of under 0.2 electron followed the gradient poorly.", "Where the asymmetry is near 1, Vzz's sign and axis say little."]}, "run_times": {"this_property": ["r²SCAN single point with electric field gradients (40 atoms, 80 k-points): 36 s on 16 vCPUs (AMD EPYC).", "r²SCAN single point (40 atoms, 80 k-points): 55 s on 16 vCPUs (AMD EPYC).", "Together these used 24 vCPU-minutes."]}}